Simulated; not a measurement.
{"formula": "As2Se3", "space_group": "C2/m", "property": "Seebeck coefficient against doping and temperature", "of": {"carriers": "electrons"}, "method": {"name": "Boltzmann equation at a constant relaxation time, on HSE06's bands with spin–orbit coupling, as our own script fitted them to its levels and r²SCAN's", "program": "The DFT code and BoltzTraP2 26.3.1", "known_error": "In our tests on 16 doped crystals with gaps under 1 eV in r²SCAN, it missed 66 measured coefficients by 20 μV/K in the median, and nine in ten by under 70. Our checks add no k-points between the lines that a note describes, so a value can occasionally be off by several times what they show, above all where many bands cross near an edge, as in a supercell."}, "notes": ["Each mass is that of one parabolic band with as many electrons and the same conductivity or Seebeck coefficient. Those are of the electrons alone, and count the undoped crystal's own among them.", "While one sign of carrier conducts, the coefficient depends on how the relaxation time changes with energy, and not on its length. The second set of values has scattering in proportion to the density of states, which in doped crystals missed measurements by more, nearly always falling short, and sometimes had the wrong sign.", "Doping only moves the Fermi level in the static crystal's bands, which is crude at 10²¹ per cm³. Phonon drag and polarons are left out, and whether the crystal can be so doped or so heated isn't calculated.", "The remaining notes are on the crystal's structure and ground state.", "The measured crystal that matches it was made under high pressure, and may be only metastable at normal pressure.", "A real form can lie above another if it is made at high pressure or temperature. DFT can also misrank two forms, as r²SCAN puts rutile above anatase, and hcp Co above bcc."], "caution": "Some of these results are doubtful; see the notes after them.", "values": {"net_doping_per_cm3": [1e+18, 1e+19, 1e+20, 1e+21], "seebeck_coefficient_microvolt_per_K": {"300 K": [-417, -221, -61, -33], "600 K": [-499, -303, -130, -63], "900 K": [-534, -371, -192, -91]}, "seebeck_coefficient_with_scattering_by_density_of_states_microvolt_per_K": {"300 K": [-386, -188, -14, -8], "600 K": [-447, -249, -61, -13], "900 K": [-486, -297, -107, -20]}, "seebeck_coefficient_by_axis_microvolt_per_K": {"best conducting": {"300 K": [-421, -226, -69, -25], "600 K": [-508, -312, -140, -50], "900 K": [-546, -378, -197, -75]}, "second": {"300 K": [-409, -213, -40, -50], "600 K": [-477, -280, -99, -91], "900 K": [-503, -341, -161, -124]}, "third": {"300 K": [null, null, null, -54], "600 K": [null, null, null, -87], "900 K": [null, null, null, -116]}}, "conductivity_over_relaxation_time_1e18_per_ohm_m_s": {"300 K": [0.17, 1.7, 13, 59], "600 K": [0.14, 1.4, 11, 58], "900 K": [0.12, 1.1, 9.4, 57]}, "conductivity_over_relaxation_time_by_axis_1e18_per_ohm_m_s": {"best conducting": {"300 K": [0.31, 3.1, 26, 130], "600 K": [0.26, 2.6, 22, 120], "900 K": [0.23, 2.1, 19, 110]}, "second": {"300 K": [0.2, 2.0, 13, 36], "600 K": [0.15, 1.4, 10, 38], "900 K": [0.11, 0.99, 7.8, 40]}, "third": {"300 K": [null, null, null, 16], "600 K": [null, null, null, 17], "900 K": [null, null, null, 18]}}, "undoped_seebeck_coefficient_microvolt_per_K": {"600 K": -524, "900 K": -350}, "undoped_seebeck_coefficient_with_scattering_by_density_of_states_microvolt_per_K": {"600 K": -852, "900 K": -562}, "undoped_seebeck_coefficient_by_axis_microvolt_per_K": {"best conducting": {"600 K": -603, "900 K": -409}, "second": {"600 K": -495, "900 K": -306}, "third": {"600 K": null, "900 K": null}}, "undoped_conductivity_over_relaxation_time_1e18_per_ohm_m_s": {"600 K": 0.00089, "900 K": 0.039}, "undoped_conductivity_over_relaxation_time_by_axis_1e18_per_ohm_m_s": {"best conducting": {"600 K": 0.0016, "900 K": 0.073}, "second": {"600 K": 0.00094, "900 K": 0.037}, "third": {"600 K": null, "900 K": null}}, "undoped_carriers_of_each_sign_per_cm3": {"600 K": 5000000000000000.0, "900 K": 2.8e+17}, "fermi_level_above_the_conduction_band_bottom_eV": {"300 K": [-0.07, 0.0, 0.12, 0.38], "600 K": [-0.19, -0.06, 0.09, 0.37], "900 K": [-0.33, -0.16, 0.05, 0.35]}, "conductivity_mass_in_electron_masses": {"300 K": [0.16, 0.16, 0.21, 0.48], "600 K": [0.2, 0.2, 0.25, 0.48], "900 K": [0.26, 0.26, 0.3, 0.5]}, "seebeck_mass_in_electron_masses": {"300 K": [0.55, 0.53, 0.44, 1.1], "600 K": [0.52, 0.52, 0.54, 1.1], "900 K": [0.59, 0.6, 0.64, 1.1]}, "highest_power_factor_over_relaxation_time_1e10_W_per_m_K2_s": {"300 K": 9.2, "600 K": 23, "900 K": 47}, "doping_at_that_power_factor_per_cm3": {"300 K": 2e+19, "600 K": 1e+21, "900 K": 1e+21}, "seebeck_coefficient_at_that_power_factor_microvolt_per_K": {"300 K": -162, "600 K": -63, "900 K": -91}, "with_a_coefficient_of_at_least_100_microvolt_per_K": {"highest_power_factor_over_relaxation_time_1e10_W_per_m_K2_s": {"600 K": 20, "900 K": 46}, "doping_at_that_power_factor_per_cm3": {"600 K": 6e+19, "900 K": 7e+20}, "seebeck_coefficient_at_that_power_factor_microvolt_per_K": {"600 K": -159, "900 K": -101}}, "gap_of_these_bands_eV": 1.03}, "structure": {"cell": {"a": 13.679, "b": 3.734, "c": 9.503, "beta": 94.74}, "sites": [["As", "4i", 0.1154, 0, 0.4328], ["As", "4i", 0.2955, 0, 0.8623], ["Se", "4i", 0.1309, 0, 0.9661], ["Se", "4i", 0.2728, 0, 0.3346], ["Se", "4i", 0.4665, 0, 0.7111]], "relaxed_in": "r²SCAN+rVV10", "starting_structure": "a measured one from the Crystallography Open Database"}, "ground_state": {"method": "r²SCAN+rVV10", "program": "dft", "energy_above_hull_meV_per_atom": 14, "magnetic_order": "none"}, "notes_on_the_results": {"notes": ["The bands are r²SCAN's, corrected by a fit to HSE06's own levels at 51 k-points. Near the edges the fit misses a point that is left out of it by about 15 meV, on average.", "The bands have a gap of 1.03 eV, against a gap of 0.76 eV in r²SCAN with spin–orbit coupling.", "Within 0.3 eV of their bottom, the conduction bands have minima at the zone-boundary point k = (1, 0, −0.5) (one valley), at the zone-boundary point k = (0, 0, 0.5) (one valley, 0.21 eV higher) and at the zone-boundary point k = (1, 0, −0.5) (one valley, 0.22 eV higher). Here k is in the reciprocal axes of the conventional cell. Valleys with a barrier of under 15 meV between them count as one. Where two bands cross, the interpolation can make the crossing look like a valley.", "The sums count the calculated bands' states within 1.2 eV of the band edges, with BoltzTraP2's limit on the Fermi function's argument (fd._FD_XMAX) set to 60. For the second set, our script finds the mean squared velocity at each energy in bins of 0.005 meV, on up to eight randomly shifted k-meshes.", "BoltzTraP2 interpolated the bands from 3,459 k-points that symmetry leaves distinct, and misses further points near the edges by about 1 meV. The crystal's lattice planes lie up to 9.5 Å apart, so each k-point near a band edge was put on a line of 16 across the zone, at right angles to those planes. As a check, the sums were repeated with lines of half as many, and with a Fourier series that is smoother from one line to the next, each time with other random shifts. That changes the given tables of Seebeck coefficients and conductivities by 4% or less, with a coefficient's size taken as at least 86 μV/K and at most 500. Any that it changes by over 5%, or doesn't give, is null, as is an axis's coefficient wherever its conductivity is. So is any mass or power factor that rests on one, or itself changes by over 10%, or whose best doping isn't settled.", "The undoped crystal's own electrons and holes change the coefficient by 10 μV/K or more up to 10¹⁸ per cm³ at 900 K, and the second set's often at heavier doping and lower temperature too. Those values hang on the gap, and on giving electrons and holes the same relaxation time.", "The undoped values hang on the gap, and the coefficient above all on the assumption that electrons and holes have the same relaxation time. At 600 K they hold only for a perfect crystal, since a real one's defects can outnumber so few carriers. At 300 K so few carriers cross the gap that they aren't given.", "The values without an axis are for grains of all orientations side by side. In so low a symmetry the axes are the conductivity's principal ones, which are found anew at each doping and temperature. It can conduct under 5% as well along the third as it does at best, so the coefficient there is of little use, and a few carriers of the other sign can set it.", "The highest power factor is sought among the dopings of 10¹⁷ to 10²¹ per cm³ that give the coefficient the carriers' own sign, and leave the Fermi level within 0.5 eV of the gap. At 600 and 900 K it is still rising at one of those limits. At 600 and 900 K its coefficient is under 100 μV/K in size, so the carriers' own conduction of heat would leave a poor thermoelectric.", "The remaining notes are on the crystal's structure and ground state.", "The crystal lies 14 meV per atom above another structure of this formula, a measured one (COD 9011471) in space group P2_1/c, whose strongest bonds, judged by their lengths, form layers.", "At its size, the gap in r²SCAN+rVV10 is typically 20 to 40% too narrow, by our tests, and can be under half the real one."]}, "run_times": {"this_property": ["r²SCAN single point, 2 runs (10 atoms): 6 s (40 k-points) and 14 s (160 k-points) on 4 vCPUs (AMD EPYC).", "r²SCAN single point with band energies, 2 runs (10 atoms, 108 k-points): 7 s (bands at 67 k-points) and 11 s (bands at 157 k-points) on 16 vCPUs (AMD EPYC).", "r²SCAN single point with band energies, 4 runs (10 atoms, 108 k-points): from 9 s (bands at 10 k-points) to 18 s (bands at 55 k-points) on 4 vCPUs (AMD EPYC), summing to 53 s.", "r²SCAN+SOC single point with band energies, 41 runs (10 atoms, 96 k-points): from 16 s (bands at 9 k-points) to 3.0 min (bands at 96 k-points) on 16 vCPUs, summing to 50 min.", "Gaussian-process model of a hybrid's correction to the bands, 4 runs: 2 to 3 s each on 4 vCPUs (Intel Xeon), summing to 11 s.", "HSE06+SOC single point with band energies, 4 runs (10 atoms, 25 k-points, light settings): from 84 s (bands at 12 k-points) to 2.2 min (bands at 9 k-points) on 32 vCPUs, summing to 7.2 min.", "BoltzTraP2, band interpolation and Boltzmann transport, 2 runs (10 atoms, 9 bands): 1.8 min (2,288 irreducible k-points) and 3.5 min (3,459 irreducible k-points) on 16 vCPUs.", "BoltzTraP2, band interpolation and Boltzmann transport (10 atoms, 9 bands, 3,459 irreducible k-points): 96 s on 4 vCPUs (AMD EPYC).", "BoltzTraP2, band interpolation and search for valleys (10 atoms, 9 bands, 675 irreducible k-points): 23 s on 4 vCPUs (AMD EPYC).", "Together these used 19 vCPU-hours."]}}